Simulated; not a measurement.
{"formula": "KLiWO4·H2O", "space_group": "Pbca", "property": "effective masses", "method": {"name": "r²SCAN without spin–orbit coupling or phonons, as the bare bands' conductivity masses, averaged over each edge's carriers at 300 K", "program": "The DFT code and BoltzTraP2 26.3.1"}, "notes": ["A carrier's mass is the harmonic mean over directions.", "The distance to the next band is the least at one k-point, among the states within 0.1 eV of the edge.", "A density-of-states mass gives the effective density of states at 300 K, and can lie under the conductivity mass where a band isn't parabolic.", "Coordinates of k are in the reciprocal axes of the conventional cell.", "The remaining notes are on the crystal's structure and ground state.", "In a wide-gap oxide of Ti, V, Nb, Ta, Mo or W, the gap in r²SCAN is typically 0 to 15% below the measured edge of absorption, by our tests."], "caution": "Some of these results are doubtful; see the notes after them.", "structure": {"cell": {"a": 7.691, "b": 12.837, "c": 10.628}, "sites": [["K", "8c", 0.1883, 0.1332, 0.197], ["Li", "8c", 0.0132, 0.1768, 0.9317], ["W", "8c", 0.0631, 0.6235, 0.87], ["O", "8c", 0.0334, 0.0031, 0.6669], ["O", "8c", 0.0666, 0.1945, 0.5191], ["O", "8c", 0.0809, 0.7012, 0.7316], ["O", "8c", 0.1384, 0.6056, 0.4462], ["O", "8c", 0.2251, 0.1007, 0.934], ["H", "8c", 0.1597, 0.5302, 0.4431], ["H", "8c", 0.2514, 0.6357, 0.4723]], "relaxed_in": "r²SCAN", "starting_structure": "a measured one from the Crystallography Open Database"}, "values": {"electron_mass_mₑ": 9.6, "electron_masses_by_direction_mₑ": {"along b": 6.6, "along c": 11, "along a": 14}, "electron_density_of_states_mass_mₑ": 9.5, "effective_density_of_conduction_states_at_300_K_per_cm3": 7.3e+20, "conduction_bottom_at": "zone-boundary point k = (0.5, 0, 0)", "distance_to_the_next_conduction_band_eV": 0.0, "hole_mass_mₑ": 12, "hole_masses_by_direction_mₑ": {"along b": 5.6, "along a": 21, "along c": 41}, "hole_density_of_states_mass_mₑ": 10, "effective_density_of_valence_states_at_300_K_per_cm3": 8.2e+20, "valence_top_at": "Γ", "distance_to_the_next_valence_band_eV": 0.0}, "ground_state": {"method": "r²SCAN", "program": "dft", "energy_above_hull_meV_per_atom": 0, "magnetic_order": "none"}, "notes_on_the_results": {"notes": ["Two bands meet at the conduction bottom, to within 5 meV.", "HSE06 puts the conduction bottom at Γ, so the electrons' masses may differ from these."], "on_the_method": {"known_error": "We have no test on bands as narrow as its electrons' and holes', whose masses depend strongly on the functional, and whose real carriers often hop as small polarons."}}, "run_times": {"this_property": ["r²SCAN single point with band energies, 6 runs (80 atoms, 12 k-points): from 15 s (bands at 1 k-point) to 3.6 min (bands at 320 k-points) on 16 vCPUs (AMD EPYC), summing to 10 min.", "BoltzTraP2, band interpolation and Boltzmann transport (80 atoms, 43 bands, 161 irreducible k-points): 7 s on 4 vCPUs (AMD EPYC).", "Together these used 2.7 vCPU-hours."]}}